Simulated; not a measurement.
{"title": "SiF₄(g) → SiF₃* + F*, at two neighbouring atoms of a step's edge (bare C and bare C) on otherwise H-covered 4H-SiC(0001) with bilayer steps", "sort": "dissociative adsorption", "process": "epitaxy on 4H-SiC from the vapour, or its doping, pretreatment or contamination", "equation": "SiF₄(g) → SiF₃* + F*", "surface": "H-covered 4H-SiC(0001) with bilayer steps: the face that ends in Si, with a strip of the top bilayer, four zigzag chains wide, that runs along ⟨11-20⟩ and repeats every eight. The slab is two atomic layers thinner between the strips. The site is at the edge that ends in atoms with one dangling bond each. At the other edge, a top atom of Si is bonded to the lower terrace, and one of C bears two H. The terraces are far narrower than an off-axis wafer's, and only one of the polytype's two sorts of bilayer is on top. Each dangling bond bears H, except at the reacting site. The site is two neighbouring atoms of a step's edge (C and C), which are bare. What it costs to uncover a site isn't counted. In the equation, * marks a group on the surface.", "molecules": ["silicon tetrafluoride"], "series": [{"series": "dissociative adsorption, as the face changes (reaction: SiF₄(g) → SiF₃* + F*; crystal: 4H-SiC; cover of the other sites: H)", "what_changes": "the face", "here": "(0001) with bilayer steps, at two neighbouring atoms of a step's edge (bare C and bare C)"}, {"series": "dissociative adsorption, as the reaction changes (crystal: 4H-SiC; face: (0001) with bilayer steps; cover of the other sites: H; at two neighbouring atoms of a step's edge (bare C and bare C))", "what_changes": "the reaction", "here": "SiF₄(g) → SiF₃* + F*"}, {"series": "dissociative adsorption, as the site changes (reaction: SiF₄(g) → SiF₃* + F*; crystal: 4H-SiC; face: (0001) with bilayer steps; cover of the other sites: H)", "what_changes": "the site", "here": "at two neighbouring atoms of a step's edge (bare C and bare C)"}], "method": {"slab": "The slab has 6 atomic layers, and was built at the bulk's r²SCAN+rVV10 lattice constants. Its lowest two layers are held, as is the underside's ending of H. The top's reconstruction and cover were chosen, and weren't tested against others. For this record DFT relaxed all but the 96 held atoms of the slab's 222 (Si₈₀C₈₀H₆₂), in a periodic cell of 12.30 by 21.30 Å at 90° (2.62 nm²) that is 22.5 Å high.", "dft": "Plane-wave PAW DFT in our DFT code, with a cutoff of 570 eV (around which the plane waves fade out), the single k-point (0.25, 0.25), Gaussian smearing of 0.02 eV and a dipole correction. Each gas is one molecule in a box, at the same cutoff. Structures were converged on r²SCAN+rVV10's own forces, to 0.03 eV/Å unless a doubt says otherwise, by our optimiser, in which a learned potential only chooses the next point. Each energy is then a single point with a search for lower electronic states, magnetic ones included. The values in HSE06-D3(BJ), rev-vdW-DF2 and RPBE are such single points on r²SCAN+rVV10's structures, and not those methods' own minima or saddles. RPBE has no dispersion term, so can put a state that dispersion binds, as it does a large adsorbed molecule, far too high.", "search": "Paths were searched with the potential PET-MAD (PET-MAD-S 1.6, learned from r²SCAN without spin), with D3(BJ) added. From 2 choices of reacting atoms it relaxed 96 poses with the bonds half made, tried to climb from 3 of them to saddles, and drove the bonds from 10 other starts, and found 11 paths, repeats included. 2 of the lowest paths were then tried in DFT. The record gives one that runs downhill from the gas if there is one, and otherwise the lowest, preferring those without side reactions. Each saddle has a negative curvature in DFT, and was followed down on both sides. A lower path, or another reaction altogether, may exist. Any barrier between the gas and the path's start wasn't searched for in DFT.", "zero_point_terms": "They are harmonic, from the vibrations of 15 atoms at and around the reacting bonds, with all the others held. Each is for r²SCAN+rVV10's own states, and needn't suit a method whose value is between others.", "warnings": "The optimiser's points go through the program's interface for dynamics, which can warn of a trajectory's energy whenever the search jumps to an unrelated structure. A real change of electronic state at a given structure shows against its single point, and is then listed as a doubt."}, "known_errors": ["This sort of step missed our check against measurements. Against 3 measured activation energies of hydrides' and HCl's sticking on Si(001) and Ge(001), with zero-point terms added and the lowest of our mechanisms for each, r²SCAN+rVV10 was off by 0.33 eV on average (98% of their mean size), and too low in each. On the same structures the error was 0.26 eV (77%) in HSE06-D3(BJ), 0.21 eV (62%) in rev-vdW-DF2, 0.19 eV (57%) in RPBE. An apparent activation energy of sticking is only a rough measure of the saddle's energy from the gas.", "In 94 random steps of this kind, a second search with two to four times the tries found a path more than 0.1 eV lower, or one with no barrier, in 6, where barriers averaged 1.0 eV. Six slower ones hadn't ended, and neither search can find a mechanism that wasn't among its routes.", "On our structures, mostly of non-metals, VASP's single points repeated 133 of r²SCAN+rVV10's barriers to 0.008 eV on average (1% of their mean size), and 159 reaction energies to 0.012 eV (1%). A finer k-mesh moved such values by under 0.01 eV on average (under 1%), and by 0.17 eV at most.", "Energies are electronic ones, extrapolated to no smearing, with no zero-point, thermal or entropy terms and no spin–orbit coupling. They hold for this slab and coverage, and the slab's size wasn't varied for this case."], "doubts": ["Some of these results are doubtful; see the notes after them."], "reacting_bonds": {"site_and_mechanism": "SiF₃ goes to a surface C atom and F to the other", "bonds_to_form": ["Si223–C31", "F224–C30"], "bonds_to_break": ["Si223–F224"]}, "outcome": "One saddle was found on the path.", "values": [{"quantity": "barrier", "definition": "The energy of the saddle less that of the path's start.", "eV": {"r²SCAN+rVV10": 1.38, "HSE06-D3(BJ)": 1.59, "rev-vdW-DF2": 1.12, "RPBE": 1.66}, "agreement": "The slab's 3 methods with dispersion span 0.47 eV, or 34% of r²SCAN+rVV10's value.", "zero_point_term_to_add_eV": {"r²SCAN+rVV10": -0.03}}, {"quantity": "saddle's energy from the gas", "definition": "The energy of the saddle less that of the reactants apart. It's negative where the saddle lies below the gas's level.", "eV": {"r²SCAN+rVV10": 1.15, "HSE06-D3(BJ)": 1.31, "rev-vdW-DF2": 0.93, "RPBE": 1.79}, "agreement": "The slab's 3 methods with dispersion agree on the sign, and span 0.38 eV, or 33% of r²SCAN+rVV10's value. RPBE, without dispersion, has the same sign as r²SCAN+rVV10.", "zero_point_term_to_add_eV": {"r²SCAN+rVV10": -0.02}}, {"quantity": "reverse barrier", "definition": "The energy of the saddle less that of the path's end.", "eV": {"r²SCAN+rVV10": 1.93, "HSE06-D3(BJ)": 2.37, "rev-vdW-DF2": 1.93, "RPBE": 1.83}, "agreement": "The slab's 3 methods with dispersion span 0.44 eV, or 23% of r²SCAN+rVV10's value.", "zero_point_term_to_add_eV": {"r²SCAN+rVV10": -0.07}}, {"quantity": "largest rise", "definition": "Each method's own largest rise from one state to a later one, between the reactants and the products, among the states that it calculated. In r²SCAN+rVV10 it's from the path's start to the saddle.", "eV": {"r²SCAN+rVV10": 1.38, "HSE06-D3(BJ)": 1.59, "rev-vdW-DF2": 1.12, "RPBE": 1.79}, "agreement": "The slab's 3 methods with dispersion span 0.47 eV, or 34% of r²SCAN+rVV10's value.", "zero_point_term_to_add_eV": {"r²SCAN+rVV10": -0.03}}, {"quantity": "adsorption energy", "definition": "The energy of the path's start less that of the reactants apart. It's negative where the gas binds, before it reacts. Only places near the reacting sites were searched.", "eV": {"r²SCAN+rVV10": -0.24, "HSE06-D3(BJ)": -0.27, "rev-vdW-DF2": -0.19, "RPBE": 0.14}, "agreement": "The slab's 3 methods with dispersion agree on the sign, and span 0.08 eV, or 33% of r²SCAN+rVV10's value. RPBE, without dispersion, has the opposite sign to r²SCAN+rVV10.", "zero_point_term_to_add_eV": {"r²SCAN+rVV10": 0.01}}, {"quantity": "reaction energy", "definition": "The energy of the path's end less that of the reactants apart. It's negative where the step releases energy. The product is the minimum in which this path ends, and may not be the lowest.", "eV": {"r²SCAN+rVV10": -0.78, "HSE06-D3(BJ)": -1.06, "rev-vdW-DF2": -1.01, "RPBE": -0.03}, "agreement": "The slab's 3 methods with dispersion agree on the sign, and span 0.28 eV, or 36% of r²SCAN+rVV10's value.", "zero_point_term_to_add_eV": {"r²SCAN+rVV10": 0.05}}], "rate_constants": {"about": "log₁₀ of rates in s⁻¹ over one saddle at one site, by harmonic transition-state theory. Each takes its method's energies, and r²SCAN+rVV10's quantum vibrations of the atoms that the zero-point terms cover, with those under 50 cm⁻¹ raised to that. The spread is that of the methods with dispersion. It isn't the whole error, since tunnelling, other paths, anharmonic motion and the other atoms' entropy are left out. None is given where a barrier is too low for the theory, or from a molecule that the method binds by under 3kT. They haven't been checked against measurements, and aren't rates of growth or etching.", "tables": [{"of": "From the gas over the saddle. It's for a free site and an ideal gas at 1 Torr, and holds while adsorbed molecules mostly desorb again. None is given where they would mostly fill the site.", "rates": [{"celsius": 1100, "log10_per_second": {"r²SCAN+rVV10": -1.9, "HSE06-D3(BJ)": -2.5, "rev-vdW-DF2": -1.1, "RPBE": -4.3}, "spread_in_decades": 1.4}, {"celsius": 1350, "log10_per_second": {"r²SCAN+rVV10": -1.1, "HSE06-D3(BJ)": -1.6, "rev-vdW-DF2": -0.4, "RPBE": -3.1}, "spread_in_decades": 1.2}, {"celsius": 1600, "log10_per_second": {"r²SCAN+rVV10": -0.5, "HSE06-D3(BJ)": -1.0, "rev-vdW-DF2": 0.1, "RPBE": -2.3}, "spread_in_decades": 1.1}]}, {"of": "Backwards from the path's end over the saddle.", "rates": [{"celsius": 1100, "log10_per_second": {"r²SCAN+rVV10": 6.9, "HSE06-D3(BJ)": 5.3, "rev-vdW-DF2": 6.9, "RPBE": 7.3}, "spread_in_decades": 1.6}, {"celsius": 1350, "log10_per_second": {"r²SCAN+rVV10": 8.0, "HSE06-D3(BJ)": 6.6, "rev-vdW-DF2": 8.0, "RPBE": 8.3}, "spread_in_decades": 1.4}, {"celsius": 1600, "log10_per_second": {"r²SCAN+rVV10": 8.8, "HSE06-D3(BJ)": 7.6, "rev-vdW-DF2": 8.8, "RPBE": 9.1}, "spread_in_decades": 1.2}]}]}, "states": {"about": "All of these are r²SCAN+rVV10's, unless a key names another method. An atom's number is its place in the cell, and a bonded neighbour is any atom within about 1.3 times the sum of the covalent radii, which at a saddle can be a mere contact. Energies count from the surface before the step, with any arriving gas far away. An imaginary wavenumber is from DFT's curvature along a direction that the optimiser's model gave, so its size is a lower limit. Stiff vibrations are the harmonic ones above 1300 cm⁻¹, of the atoms around the reacting bonds alone. Bader's charges are left out where their basins were doubtful, and on a slab with covalent bonds between like atoms, where their signs can mislead. Löwdin's are on another scale, and are too positive by the electrons that their orbitals miss, as their mean shows. Atoms' moments are Hirshfeld's. A slab's gap and edges are those of the whole thin slab at its k-points, surface states and underside included, so they aren't the material's own. Those points omit Γ, so they can overstate even the slab's gap, and serve only to compare states. Where a molecule has no bound empty level, its LUMO is a state of its box. The dipole is the whole cell's, and is positive where its positive end is on top.", "in_order": [{"state": "the surface before the step", "is": "a minimum", "stiff_vibrations_per_cm": [2179, 2181, 2191], "bonded_neighbours_Å": {"C30": "Si15 1.84, Si14 1.85, Si46 1.85", "C31": "Si15 1.84, Si16 1.85, Si47 1.85"}, "loewdin_charges_e": {"C30": -0.78, "C31": -0.78, "mean of all atoms": 0.04}, "moments_muB": {"cell": 2.0, "C31": 0.61, "C30": 0.61, "Si15": 0.11}, "gap_eV": {"r²SCAN+rVV10": 1.62, "HSE06-D3(BJ)": 2.3}, "band_edges_from_the_vacuum_eV": {"r²SCAN+rVV10": {"highest_filled": -5.94, "lowest_empty": -4.33}, "HSE06-D3(BJ)": {"highest_filled": -6.32, "lowest_empty": -4.02}}, "dipole_e_Å": -2.42}, {"state": "the arriving gas", "is": "a molecule of SiF₄", "lengths_Å": {"Si223–F224": 1.56}, "bonded_neighbours_Å": {"Si223": "F227 1.56, F226 1.56, F225 1.56, F224 1.56", "F224": "Si223 1.56"}, "loewdin_charges_e": {"Si223": 2.19, "F224": -0.47, "mean of all atoms": 0.06}, "homo_lumo_gap_eV": {"r²SCAN+rVV10": 10.54, "HSE06-D3(BJ)": 11.55}}, {"state": "the path's start", "is": "a minimum", "energy_eV": -0.24, "lengths_Å": {"Si223–C31": 3.89, "F224–C30": 3.63, "Si223–F224": 1.56}, "stiff_vibrations_per_cm": [2174, 2177, 2186], "bonded_neighbours_Å": {"C30": "Si15 1.84, Si14 1.84, Si46 1.85", "C31": "Si15 1.84, Si16 1.85, Si47 1.85", "Si223": "F226 1.56, F225 1.56, F224 1.56, F227 1.56", "F224": "Si223 1.56"}, "loewdin_charges_e": {"C30": -0.77, "C31": -0.78, "Si223": 2.17, "F224": -0.46, "mean of all atoms": 0.04}, "moments_muB": {"cell": 2.0, "C31": 0.61, "C30": 0.61, "Si15": 0.11}, "gap_eV": {"r²SCAN+rVV10": 1.61, "HSE06-D3(BJ)": 2.3}, "dipole_e_Å": -2.41}, {"state": "the saddle", "is": "a saddle", "energy_eV": 1.15, "lengths_Å": {"Si223–C31": 2.42, "F224–C30": 2.7, "Si223–F224": 1.63}, "angles_deg": {"F224–Si223–C31": 81, "Si223–F224–C30": 132}, "imaginary_wavenumber_per_cm": 583, "stiff_vibrations_per_cm": [2196, 2205, 2228], "bonded_neighbours_Å": {"C30": "Si15 1.84, Si14 1.84, Si46 1.84", "C31": "Si15 1.85, Si16 1.87, Si47 1.90, Si223 2.42", "Si223": "F226 1.58, F225 1.59, F227 1.62, F224 1.63, C31 2.42", "F224": "Si223 1.63"}, "loewdin_charges_e": {"C30": -0.72, "C31": -0.92, "Si223": 1.98, "F224": -0.47, "mean of all atoms": 0.04}, "moments_muB": {"cell": 0.0, "C30": 0.5, "C31": -0.23}, "gap_eV": {"r²SCAN+rVV10": 0.22, "HSE06-D3(BJ)": 0.55}, "dipole_e_Å": -2.9}, {"state": "the path's end", "is": "a minimum", "energy_eV": -0.78, "lengths_Å": {"Si223–C31": 1.87, "F224–C30": 1.45, "Si223–F224": 3.24}, "stiff_vibrations_per_cm": [2187, 2196, 2240], "bonded_neighbours_Å": {"C30": "F224 1.45, Si15 1.89, Si14 1.89, Si46 1.90", "C31": "Si223 1.87, Si15 1.91, Si16 1.92, Si47 1.96", "Si223": "F225 1.57, F226 1.58, F227 1.59, C31 1.87", "F224": "C30 1.45"}, "loewdin_charges_e": {"C30": -0.44, "C31": -1.03, "Si223": 1.87, "F224": -0.3, "mean of all atoms": 0.04}, "gap_eV": {"r²SCAN+rVV10": 3.33, "HSE06-D3(BJ)": 3.96}, "dipole_e_Å": -2.7}]}, "structures": {"about": "Positions in Å of the reacting groups and the atoms that hold them, with the vacuum along +z. The slab is periodic in its plane, so two bonded atoms may be printed a cell apart. The minima and saddles are r²SCAN+rVV10's.", "the path's start": "Si14 3.06 8.78 12.76; Si15 6.15 8.79 12.77; Si16 9.24 8.78 12.76; C30 4.61 9.50 12.06; C31 7.69 9.51 12.06; Si46 4.61 9.75 10.23; Si47 7.69 9.75 10.23; Si223 7.77 11.89 15.13; F224 6.50 11.69 14.25; F225 7.76 13.34 15.72; F226 7.77 10.85 16.29; F227 9.06 11.71 14.27", "the saddle": "Si14 3.04 8.76 12.77; Si15 6.14 8.78 12.80; Si16 9.24 8.78 12.78; C30 4.60 9.41 12.03; C31 7.68 9.63 12.21; Si46 4.61 9.75 10.22; Si47 7.69 9.77 10.32; Si223 7.52 11.36 13.89; F224 5.94 11.19 13.55; F225 7.44 12.95 13.93; F226 7.49 10.68 15.31; F227 9.13 11.34 13.68", "the path's end": "Si14 3.06 8.74 12.76; Si15 6.16 8.69 12.78; Si16 9.26 8.73 12.77; C30 4.63 9.58 12.12; C31 7.69 9.72 12.27; Si46 4.62 9.75 10.23; Si47 7.69 9.79 10.31; Si223 7.81 11.10 13.53; F224 4.68 10.89 12.75; F225 7.30 12.56 13.28; F226 7.08 10.66 14.86; F227 9.32 11.33 13.99"}, "notes_on_the_results": {"doubts": ["One of the potential's lowest adsorbed complexes reacted as DFT relaxed it, by this step or another, so there may be a way with no barrier, or a deeper well before the saddle.", "The total spin changes between the path's start and the saddle. The crossing between the spin states wasn't calculated, and may lie higher or slow the step."]}, "run_times": ["relaxations with the learned potential PET-MAD and D3(BJ) (222 atoms): 36 s on 8 vCPUs (Intel Xeon).", "r²SCAN+rVV10 relaxation in our DFT code, with the learned potential PET-MAD choosing the steps, 7 runs (222 to 227 atoms): 98 to 1,264 s each on 16 vCPUs (AMD EPYC).", "r²SCAN+rVV10 single point in our DFT code, with a search for lower electronic states, 10 runs (222 to 227 atoms): 191 to 881 s each on 16 vCPUs (AMD EPYC, Intel Xeon).", "search for the step's paths with the learned potential PET-MAD and D3(BJ) (227 atoms): 3,252 s on 16 vCPUs (Intel Xeon).", "r²SCAN+rVV10 relaxation of a molecule in our DFT code, with the learned potential PET-MAD choosing the steps (5 atoms): 40 s on 8 vCPUs (Intel Xeon).", "r²SCAN+rVV10 single point of a molecule in our DFT code, with a search for lower electronic states (5 atoms): 40 s on 8 vCPUs (Intel Xeon).", "r²SCAN+rVV10 search for saddles and their ends in our DFT code, with the learned potential PET-MAD choosing the steps (227 atoms): 15,906 s on 16 vCPUs (Intel Xeon).", "rev-vdW-DF2 single point of a molecule in our DFT code, with a search for lower electronic states (5 atoms): 17 s on 8 vCPUs (Intel Xeon).", "RPBE single point of a molecule in our DFT code, with a search for lower electronic states (5 atoms): 15 s on 8 vCPUs (AMD EPYC 9755).", "HSE06-D3(BJ) single point of a molecule in our DFT code, with a search for lower electronic states (5 atoms): 32 s on 8 vCPUs (AMD EPYC 9755).", "rev-vdW-DF2 single point in our DFT code, with a search for lower electronic states (222 atoms): 221 s on 16 vCPUs (AMD EPYC).", "RPBE single point in our DFT code, with a search for lower electronic states (222 atoms): 216 s on 16 vCPUs (AMD EPYC).", "HSE06-D3(BJ) single point in our DFT code, with a search for lower electronic states (222 atoms): 2,049 s on 16 vCPUs (AMD EPYC 9755).", "rev-vdW-DF2 single points on 3 structures in our DFT code, with a search for lower electronic states (227 atoms): 644 s on 16 vCPUs (AMD EPYC).", "RPBE single points on 3 structures in our DFT code, with a search for lower electronic states (227 atoms): 1,291 s on 16 vCPUs (Intel Xeon).", "HSE06-D3(BJ) single points on 3 structures in our DFT code, with a search for lower electronic states (227 atoms): 3,223 s on 16 vCPUs (AMD EPYC).", "r²SCAN+rVV10 force constants by finite differences in our DFT code, 4 runs (222 to 227 atoms): 1,731 to 8,220 s each on 16 vCPUs (AMD EPYC, AMD EPYC 9755, Intel Xeon).", "r²SCAN+rVV10 force constants by finite differences in our DFT code (5 atoms): 202 s on 8 vCPUs (AMD EPYC 9755)."]}